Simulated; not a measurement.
{"formula": "Yb2CuGe4O12", "space_group": "P-1", "property": "electric field gradients and quadrupole couplings", "method": {"name": "r²SCAN+U (U = 3 eV on Cu)", "program": "dft", "known_error": "In our tests on 74 crystals, none a known magnet or with a U, 83 quadrupole couplings lay typically 10% from the measured ones, but small ones can be far off, and in four salts with nearly degenerate d orbitals Fe's Mössbauer splittings were mostly 1.6 to 3 times too large."}, "notes": ["The gradients are for atoms at rest. Vzz is the tensor's principal value of largest size. A coupling is the size of eQVzz/h, for the isotope's tabulated quadrupole moment Q (Stone, IAEA, INDC(NDS)-0833, 2021). A site's number counts its element's sites in the structure's order.", "Spin–orbit coupling is left out, which can move the gradients at and beside Yb. In our tests it moved some heavy elements' by next to nothing, and Bi's in Bi₂Se₃ by over half.", "The gradients are those of the magnetic state, whose order, uneven filling of the orbitals or slight distortion can give a site a gradient or an asymmetry that the structure's symmetry forbids. Where it makes a site's atoms differ, the largest is given. An NQR line leaves out the hyperfine field of that order, which would split it.", "The remaining notes are on the crystal's structure and ground state.", "r²SCAN binds trivalent Yb too weakly, by about 0.6 eV for each Yb atom beyond its usual error, and divalent YbCl₂ by 0.4, in our tests against measurement. It also puts Yb's filled 4f levels too high, which narrows the gap of a compound of divalent Yb or closes it.", "Beside the open 4f shell of trivalent Ce, Eu or Yb, the gap in r²SCAN+U usually opens at the 4f levels, and was 4 to 8 times too narrow in our tests on five oxides.", "With spin–orbit coupling a gap in r²SCAN+U is usually too narrow, so it needn't be nearer the real one than the gap without.", "r²SCAN+U can choose the wrong magnetic order, or give one to a crystal that really has none."], "caution": "Some of these results are doubtful; see the notes after them.", "structure": {"cell": {"a": 4.919, "b": 7.117, "c": 7.875, "alpha": 66.57, "beta": 87.01, "gamma": 77.33}, "sites": [["Yb", "2i", 0.0442, 0.7708, 0.4497], ["Cu", "1a", 0, 0, 0], ["Ge", "2i", 0.4165, 0.3817, 0.7938], ["Ge", "2i", 0.4579, 0.1658, 0.224], ["O", "2i", 0.2504, 0.0106, 0.7966], ["O", "2i", 0.2103, 0.4252, 0.6053], ["O", "2i", 0.2557, 0.7754, 0.1948], ["O", "2i", 0.2638, 0.3012, 0.0107], ["O", "2i", 0.2232, 0.066, 0.3905], ["O", "2i", 0.4136, 0.6558, 0.7133]], "relaxed_in": "r²SCAN+U (U = 3 eV on Cu)", "starting_structure": "a calculated one from the Materials Project"}, "values": {"sites": {"Yb": {"Vzz_1e21_V_per_m2": null}, "Cu": {"Vzz_1e21_V_per_m2": -15.3, "asymmetry": 0.02, "Vzz_axis": "at 88° to its shortest bond (to O)", "isotope": "63Cu", "quadrupole_coupling_size_MHz": 81.3, "highest_NQR_line_MHz": 40.7}, "Ge1": {"Vzz_1e21_V_per_m2": 8.43, "asymmetry": 0.86, "isotope": "73Ge", "quadrupole_coupling_size_MHz": 39.9, "highest_NQR_line_MHz": 6.25}, "Ge2": {"Vzz_1e21_V_per_m2": -6.81, "asymmetry": 0.36, "isotope": "73Ge", "quadrupole_coupling_size_MHz": 32.3, "highest_NQR_line_MHz": 5.32}, "O1": {"Vzz_1e21_V_per_m2": 10.4, "asymmetry": 0.49, "isotope": "17O", "quadrupole_coupling_size_MHz": 6.46, "highest_NQR_line_MHz": 1.86}, "O2": {"Vzz_1e21_V_per_m2": 8.8, "asymmetry": 0.12, "isotope": "17O", "quadrupole_coupling_size_MHz": 5.45, "highest_NQR_line_MHz": 1.63}, "O3": {"Vzz_1e21_V_per_m2": 10.2, "asymmetry": 0.46, "isotope": "17O", "quadrupole_coupling_size_MHz": 6.31, "highest_NQR_line_MHz": 1.82}, "O4": {"Vzz_1e21_V_per_m2": 10.9, "asymmetry": 0.65, "isotope": "17O", "quadrupole_coupling_size_MHz": 6.76, "highest_NQR_line_MHz": 1.9}, "O5": {"Vzz_1e21_V_per_m2": 9.74, "asymmetry": 0.32, "isotope": "17O", "quadrupole_coupling_size_MHz": 6.03, "highest_NQR_line_MHz": 1.77}, "O6": {"Vzz_1e21_V_per_m2": 10.8, "asymmetry": 0.67, "isotope": "17O", "quadrupole_coupling_size_MHz": 6.66, "highest_NQR_line_MHz": 1.86}}}, "ground_state": {"method": "r²SCAN+U", "program": "dft", "energy_above_hull_meV_per_atom": 41, "magnetic_order": "antiferromagnetic"}, "notes_on_the_results": {"notes": ["In 10²¹ V/m², Vzz comes out as −15.1 (asymmetry 0.94) at Yb. That isn't given as a value, since the f shell may be partly filled, and this calculation can't be relied on for which of its orbitals are filled.", "By Löwdin's projections, Cu's d orbitals hold 9.23 electrons, and dxy + dx²−y² − (dxz + dyz)/2 − dz² is −0.69, with z along the axis of Vzz. These counts move charge from anions to cations, so they compare only between sites with like neighbours, and to about 0.03 electron. A positive imbalance makes Vzz more positive, but uneven p orbitals, which aren't counted, often outweigh it.", "Where the asymmetry is near 1, Vzz's sign and axis say little.", "The remaining notes are on the crystal's structure and ground state.", "Relaxing the crystal in its magnetic order failed or led to another order, so its structure is not its own minimum.", "The electrons with a U may settle in several states, and this is the lowest that a search found in this cell.", "The ground state's band edges weren't searched for again with spin–orbit coupling, so its gap with that may be too wide."]}, "run_times": {"this_property": ["r²SCAN+U single point with electric field gradients (38 atoms, 80 k-points, spin-polarised): 7.5 min on 16 vCPUs (AMD EPYC).", "r²SCAN+U single point (38 atoms, 80 k-points, spin-polarised): 8.2 min on 16 vCPUs (AMD EPYC).", "Together these used 4.2 vCPU-hours."]}}